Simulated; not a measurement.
{"formula": "Mg2Zn2Ga3", "space_group": "C2/m", "property": "Bader charges", "method": {"name": "r²SCAN, with Bader's analysis of the density", "program": "our DFT code", "known_error": "In our tests on over 100 crystals, our DFT code's and VASP's mean charges of an element differed by 0.01 e in the median, and by about 0.3 e at most, in perchlorates, where our DFT code's match a calculation with all the electrons."}, "notes": ["Sites are numbered by element in the order of the structure's list, and are given only where an element's atoms differ by 0.05 e or more.", "A Bader charge is not an oxidation state: in a salt it's usually smaller, and in an alloy it also counts how the atoms share the space.", "Our own script averages the atoms' charges, and gives any maximum of the density on a bond between two like atoms of a non-metal or metalloid to those atoms.", "Electrons between the atoms, as in an electride, count as an atom's unless the density has a maximum there."], "values": {"mean_charges_e": {"Mg": 1.55, "Zn": -0.95, "Ga": -0.4}, "charges_of_unlike_sites_e": {"Ga1": -0.44, "Ga2": -0.38}, "mean_basin_volumes_Å3": {"Mg": 7.1, "Zn": 23.3, "Ga": 21.4}}, "structure": {"cell": {"a": 9.766, "b": 3.923, "c": 6.548, "beta": 95.92}, "sites": [["Mg", "4i", 0.3712, 0, 0.6617], ["Zn", "4i", 0.0859, 0, 0.6484], ["Ga", "2a", 0, 0, 0], ["Ga", "4i", 0.3081, 0, 0.1295]], "relaxed_in": "r²SCAN", "starting_structure": "a calculated one from the Alexandria database"}, "ground_state": {"method": "r²SCAN", "program": "our DFT code", "energy_above_hull_meV_per_atom": 104, "magnetic_order": "none"}, "run_times": {"this_property": ["Our DFT code, r²SCAN single point with Bader charges (7 atoms, 750 k-points): 12 s on 16 vCPUs (AMD EPYC)."]}}